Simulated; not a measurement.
{"formula": "UTe2I2", "space_group": "C2/m", "property": "refractive index and optical absorption", "method": {"name": "r²SCAN+rVV10 by independent particles, moved to HSE06's gap, without excitons, local fields, phonons or spin–orbit coupling", "program": "dft", "known_error": "We have no test on magnets, and in our tests on 54 other crystals with direct gaps over 1.2 eV, it missed the refractive index measured below the gap by 3% on average."}, "notes": ["Spin–orbit coupling, which is left out, splits a partly filled f shell, and may change the gap and this spectrum markedly.", "The onsets share the error of HSE06's gap. We have no test on such magnets, and in our tests on four magnetic dioxides of actinides HSE06 missed the measured gap by 0.3 eV on average.", "The remaining notes are on the crystal's structure and ground state.", "A partly filled 5f shell has several states in r²SCAN, and a calculation can end in one that is up to 0.1 eV per atom above the lowest, with another gap and another ranking of the magnetic orders.", "The ground state's moments on uranium are the spins alone, without the orbital moments that spin–orbit coupling brings. The real moments on uranium, and their order, may be quite different, or they may vanish.", "r²SCAN puts the filled 5f levels of uranium too high and the empty ones too low, so the real gap may be much wider than r²SCAN's, as it was by 1.5 to 2 eV in our tests of three dioxides.", "r²SCAN+rVV10 can choose the wrong magnetic order, or give one to a crystal that really has none."], "caution": "Some of these results are doubtful; see the notes after them.", "structure": {"cell": {"a": 7.605, "b": 14.192, "c": 7.727, "beta": 111.9}, "sites": [["U", "4g", 0, 0.1434, 0], ["Te", "4i", 0.1303, 0, 0.3387], ["Te", "4i", 0.3415, 0, 0.1236], ["I", "8j", 0.2282, 0.2071, 0.748]], "relaxed_in": "r²SCAN+rVV10", "starting_structure": "a calculated one, made by putting other elements into a structure from the Materials Project or the Crystallography Open Database and relaxing it with the learned potential PET-OMat"}, "values": {"refractive_index_at_long_wavelengths": 2.68, "electronic_permittivity": 7.19, "refractive_index_at_589_nm": 2.81, "refractive_index_at_589_nm_by_polarisation": {"along b": 2.44, "at 50° from c": 2.46, "at 28° from a": 3.42}, "birefringence_at_long_wavelengths": 0.36, "birefringence_at_589_nm": 0.978, "abbe_number": null, "onset_of_direct_absorption_at_1_per_μm_eV": 1.59, "onset_above_band_gap_eV": 0.08, "onset_of_direct_absorption_at_10_per_μm_eV": 1.87, "direct_absorption_at_589_nm_per_μm": 4.4, "efficiency_of_an_ideal_solar_cell_0.5_μm_thick_by_direct_absorption_percent": 29.0}, "ground_state": {"method": "r²SCAN+rVV10", "program": "dft", "energy_above_hull_meV_per_atom": 7, "magnetic_order": "antiferromagnetic"}, "notes_on_the_results": {"notes": ["Every transition is moved up by 0.72 eV, which makes the least direct gap 1.54 eV, as in HSE06. The band gap in HSE06 is 1.51 eV, and without phonons nothing is absorbed between the two.", "The transition across r²SCAN+rVV10's least direct gap is forbidden or nearly so: its Kane energy 2|p|²/m is under 0.01 eV. The first transition at that point whose mean Kane energy is 1 eV or more lies 2.37 eV higher.", "The polarisations' onsets lie close together: their spread, from where one reaches 1 per μm to where all do, is 0.04 eV.", "Up to 9 eV, the mean ε₂, smoothed by 0.1 eV, has peaks of 2.8 at 1.9 eV, 4.9 at 3.2 eV, 6.7 at 4.2 eV and 7.2 at 5.9 eV.", "Light of 589 nm lies above the direct gap, so the index there is the real part of a complex one, which we haven't tested and which can change fast with the wavelength. The mean index rises by 0.0919 from 656 to 486 nm, for an Abbe number of 19.8, which doesn't count, since the crystal absorbs at or near those wavelengths.", "Sunlight (AM1.5G) offers 28.7 mA/cm² above the band gap of 1.51 eV, of which a film 500 nm thick on a mirror, with no reflection at its front, absorbs 26.1. With only the radiative loss of a perfect absorber with that gap, a film's efficiency would be 29.0%.", "In a magnet one shift for all transitions is crude, and those within an ion's own shell, which colour many such crystals, are missing. Local fields would lower the index and the absorption most for light polarised perpendicular to its layers. In our tests on four layered semiconductors, that index less the one within the layers was 0.2 to 0.6 too high, so a large birefringence may be half the real one, and a small one many times too small or of the wrong sign. With uranium, spin–orbit coupling could lower the edge by anything from almost nothing to about 1.2 eV, and no value from this spectrum is corrected for that. If p, d or f levels of uranium, Te and I form a band edge, spin–orbit coupling mixes them, which can brighten a weak or forbidden transition, though not one that parity forbids. r²SCAN+rVV10 misplaces the f levels of uranium, so the transitions from or to them are unreliable.", "The remaining notes are on the crystal's structure and ground state.", "The ground state's band edges weren't searched for again with spin–orbit coupling, so its gap with that may be too wide."]}, "run_times": {"this_property": ["HSE06 single point with band energies, 2 runs (20 atoms, 12 k-points, bands at 8 k-points, spin-polarised): 23 to 33 min each on 32 vCPUs (Intel Xeon).", "PBEsol+U single point, 2 runs (20 atoms, 4 k-points, spin-polarised): 81 s to 13 min each on 4 vCPUs (Intel Xeon).", "PBEsol+U search for the lowest filling of the orbitals (20 atoms, 4 k-points, spin-polarised, light settings): 6.0 min on 4 vCPUs (Intel Xeon).", "r²SCAN+rVV10 single point with independent-particle optics, 2 runs (20 atoms, 60 k-points, spin-polarised): 11 min (1 k-point for the optics, 83 empty bands) and 1.8 h (178 empty bands, k·p interpolation between the k-points) on 16 vCPUs.", "Together these used 63 vCPU-hours."]}}